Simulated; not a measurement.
{"formula": "CrSnVO6", "space_group": "P4_2nm", "property": "Bader charges", "method": {"name": "r²SCAN+U (U = 1 eV on Cr and 1 eV on V), with Bader's analysis of the density", "program": "our DFT code", "known_error": "In our tests on over 100 crystals, our DFT code's and VASP's mean charges of an element differed by 0.01 e in the median, and by about 0.3 e at most, in perchlorates, where our DFT code's match a calculation with all the electrons."}, "notes": ["A Bader charge is not an oxidation state: in a salt it's usually smaller, and in an alloy it also counts how the atoms share the space.", "Our own script averages the atoms' charges, and gives any maximum of the density on a bond between two like atoms of a non-metal or metalloid to those atoms.", "The values leave out spin–orbit coupling.", "The remaining notes are on the crystal's structure and ground state.", "In our tests on oxides, the gap in r²SCAN with a U missed measured ones by 0.5 eV on average, and was about as often too wide as too narrow.", "r²SCAN+U can choose the wrong magnetic order, or give one to a crystal that really has none."], "values": {"mean_charges_e": {"Cr": 1.94, "Sn": 2.62, "V": 2.43, "O": -1.17}, "mean_basin_volumes_Å3": {"Cr": 7.6, "Sn": 9.7, "V": 6.2, "O": 11.9}}, "structure": {"cell": {"a": 4.593, "c": 8.989}, "sites": [["Cr", "2a", 0, 0, 0], ["Sn", "2a", 0, 0, 0.3316], ["V", "2a", 0, 0, 0.6664], ["O", "4c", 0.1848, 0.1848, 0.8247], ["O", "4c", 0.1958, 0.1958, 0.512], ["O", "4c", 0.2062, 0.2062, 0.1607]], "relaxed_in": "r²SCAN+U (U = 1 eV on Cr and 1 eV on V)", "starting_structure": "a calculated one from the Alexandria database"}, "ground_state": {"method": "r²SCAN+U", "program": "our DFT code", "energy_above_hull_meV_per_atom": 92, "magnetic_order": "antiferromagnetic"}, "run_times": {"this_property": ["Our DFT code, r²SCAN+U single point with Bader charges (36 atoms, 128 k-points, spin-polarised): 40 s on 16 vCPUs (AMD EPYC)."]}}